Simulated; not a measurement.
{"material": "amorphous SiO₂/largely crystalline HfO₂ with an oxide layer of 50% Ca and 50% Po", "family": "dipole layers between amorphous silica and largely crystalline hafnia", "design": {"dopant": "Ca", "codopant": "Po", "share": 50}, "added_cations_1e14_per_cm2": {"Ca": 3.63, "Po": 3.63}, "method": "Learned potentials made this structure. NEP89 quenched the two films, and PET-MAD relaxed them, and then, with every mass set to 25 u, melted the middle of the stack at 5000 K, held it at 3200 K for 4.5 ps, cooled it to 1400 K in 9 ps and then to 100 K, and relaxed it. r²SCAN at 500 eV (PAW, Γ point, dipole correction) then relaxed it for up to 12 steps, towards 0.12 eV/Å. Atoms tagged 0 stayed where the potentials put them, and those tagged 2 moved as one body. The undoped stacks' and crystalline oxides' values were calculated beforehand in the DFT code, with the same PAW files. A threshold shift is the vacuum step of a blank, which is the same stack with a layer of HfO₂, less this stack's.", "check_against_measurements": "This method missed its check: for six elements, differences between mean shifts were 0.32 V off, where 0.25 was allowed and predicting no change gives 0.44. That supports a large change's direction, and not its size. The other quantities are unchecked. No measured shift was compared for Ca. No measured shift was compared for Po.", "limits": "There is no silicon channel, gate metal or fixed charge, and the layer was put at the interface by hand. The potentials have no explicit long-range electrostatics. PET-MAD's energies favour large dipoles more than r²SCAN's do, so it probably exaggerates differences between layers. The slab's free faces can set its gap. The melt's height is fixed by an assumed volume for each oxide, which the added thickness mostly repeats.", "note": "This is one small glass. Its step scatters from glass to glass by 0.6 to 1.2 V, depending on the layer, so only the mean of many is a prediction. A state's shares are as the DFT code divides it among the atoms, and another division would give other shares.", "zero_of_the_shifts": "The blank only adds HfO₂ to HfO₂, which should shift nothing, yet its vacuum step lies 0.26 ± 0.05 V from that of the stack with no layer, for an unknown cause. So the zero of these shifts is unsure by about that much, and those from the blank were mostly more negative than the measured ones.", "threshold_shift_of_all_cells_V": {"mean": -0.968, "standard_error": 0.074, "cells": 127, "mean_from_the_stack_with_no_layer": -0.707}, "r2SCAN": {"vacuum_step_hafnia_less_silica_eV": -0.957, "slab_gap_eV": 3.468, "highest_filled_state_shares": {"O": 0.94, "Si": 0.05, "Hf": 0.0, "Ca": 0.01, "Po": 0.0}, "lowest_empty_state_shares": {"O": 0.44, "Si": 0.03, "Hf": 0.05, "Ca": 0.0, "Po": 0.48}, "threshold_shift_V": -0.884, "largest_force_left_eV_per_angstrom": 0.73, "dopants": {"Ca": {"effective_coordination_number": 5.12, "oxygen_bond_angstrom": 2.357, "share_of_its_oxygens_on_Si": 0.61, "share_of_its_oxygens_on_Hf": 0.44}, "Po": {"effective_coordination_number": 3.76, "oxygen_bond_angstrom": 2.086, "share_of_its_oxygens_on_Si": 0.29, "share_of_its_oxygens_on_Hf": 0.64}}, "Si_O_Si_bridges": 41, "oxygens_on_one_Si": 14, "O_O_bonds": 0}, "structure_from_the_learned_potentials": {"cell_angstrom": [10.5, 10.5, 29.0], "elements": "O Si O Si O O Si Si O Si O Si O O O O Si O O O O Si Si O O O Si O O O O O Si O O O O Si O O O O Si O O Si Si Si O O O Si O O Si O O O O O O Si Si O O O O O Si Si Si Si O Hf O O Hf O O O Hf Hf O O O Hf O Hf O Hf O O Hf O O O O Hf O O O O O Hf Hf O O Hf Hf O O Hf Hf O Hf O O Hf O O O O O O O O Hf O Hf O Hf O O O O O O Hf O O O Hf Hf Hf Ca Ca Po O O O O O Po O O O Ca Po O Ca Po O O O", "tags": "00111000011111000101011110011001010101110110101111110011011000000000001111222222211212111121222212111111212122222222212111122221112212121111211111111111111111111111", "positions_angstrom": [[10.264, 2.8, 5.364], [2.263, 7.018, 6.909], [6.975, 3.84, 16.431], [7.209, 1.223, 11.906], [3.766, 6.456, 10.741], [3.798, 2.827, 8.154], [10.419, 5.594, 7.404], [8.931, 3.667, 5.873], [3.517, 6.931, 5.906], [6.409, 4.053, 13.044], [4.401, 1.149, 10.039], [3.851, 2.657, 9.771], [2.348, 3.771, 13.388], [5.116, 9.242, 10.615], [2.628, 7.058, 8.489], [5.298, 7.05, 7.73], [6.586, 6.3, 8.322], [8.842, 1.127, 12.009], [7.691, 7.498, 8.387], [1.162, 6.261, 10.723], [1.378, 5.684, 6.726], [10.063, 1.658, 11.11], [4.334, 9.804, 15.133], [4.759, 3.916, 10.196], [0.51, 0.359, 10.783], [4.754, 1.205, 6.212], [3.985, 2.627, 6.549], [6.899, 0.764, 10.377], [2.413, 1.214, 12.983], [5.816, 10.239, 8.183], [1.142, 0.468, 5.995], [5.412, 6.002, 15.521], [9.658, 3.0, 8.435], [5.598, 9.055, 15.792], [2.437, 2.69, 6.001], [4.368, 3.619, 16.483], [10.167, 6.987, 8.181], [10.337, 6.45, 11.676], [2.572, 2.76, 10.734], [6.808, 0.091, 12.986], [7.506, 3.908, 5.087], [10.372, 7.767, 12.621], [5.59, 10.486, 9.784], [3.308, 9.922, 7.305], [9.313, 2.344, 9.84], [5.055, 7.336, 6.142], [0.645, 9.545, 9.877], [9.073, 7.475, 9.263], [6.266, 5.909, 9.847], [6.708, 2.754, 12.13], [9.652, 8.893, 9.813], [2.014, 2.647, 12.32], [1.452, 8.335, 6.401], [1.031, 9.946, 8.401], [2.406, 7.078, 10.094], [0.412, 2.673, 11.954], [5.306, 8.948, 5.919], [1.933, 8.656, 10.469], [7.692, 1.078, 16.018], [5.923, 6.235, 5.277], [10.247, 4.506, 8.587], [1.723, 9.815, 6.98], [6.281, 4.722, 5.848], [6.855, 5.044, 7.338], [4.933, 3.802, 5.92], [8.547, 2.899, 7.256], [9.44, 5.187, 6.183], [0.447, 2.175, 7.85], [0.943, 2.064, 6.28], [4.836, 10.209, 6.877], [5.584, 4.475, 15.742], [5.018, 5.397, 10.739], [7.526, 5.207, 20.287], [0.572, 9.381, 18.426], [0.527, 6.344, 23.85], [0.522, 8.786, 23.911], [9.276, 2.398, 23.488], [2.272, 6.394, 21.891], [4.022, 6.343, 23.848], [2.273, 1.146, 21.907], [2.272, 7.64, 23.48], [3.984, 3.958, 18.591], [9.255, 5.238, 18.258], [9.273, 9.118, 22.098], [0.348, 3.532, 16.358], [5.775, 2.398, 23.489], [2.975, 9.422, 16.026], [5.878, 1.303, 19.815], [4.247, 7.706, 19.724], [2.237, 6.569, 19.731], [5.77, 6.398, 21.89], [7.584, 2.572, 19.992], [0.526, 4.981, 22.373], [2.273, 3.864, 22.092], [7.524, 8.786, 23.913], [0.524, 3.543, 23.907], [7.536, 0.068, 20.278], [9.273, 7.642, 23.481], [9.217, 2.796, 14.413], [3.913, 5.258, 20.248], [7.704, 7.982, 14.202], [2.25, 5.264, 18.23], [5.748, 5.272, 18.367], [9.18, 6.538, 19.786], [4.024, 10.233, 22.389], [0.481, 0.007, 20.238], [9.276, 6.394, 21.894], [0.559, 3.974, 18.341], [7.525, 10.234, 22.391], [5.775, 3.869, 22.094], [7.525, 1.101, 23.866], [2.274, 2.396, 23.489], [0.524, 10.233, 22.39], [9.277, 3.864, 22.09], [7.527, 4.98, 22.37], [0.527, 1.099, 23.866], [4.022, 8.784, 23.909], [9.195, 1.274, 19.715], [4.025, 1.098, 23.864], [5.787, 0.364, 17.982], [5.788, 2.761, 18.348], [4.484, 0.939, 15.355], [0.432, 2.538, 19.825], [5.775, 9.122, 22.102], [7.527, 3.543, 23.904], [5.774, 1.15, 21.907], [5.773, 7.64, 23.48], [9.06, 6.559, 10.608], [5.93, 1.755, 16.506], [4.034, 9.182, 13.682], [4.023, 4.98, 22.372], [2.273, 9.119, 22.098], [0.191, 7.8, 19.594], [9.274, 1.145, 21.908], [0.88, 0.894, 15.735], [7.522, 6.346, 23.844], [4.017, 2.506, 20.051], [2.236, 1.491, 19.799], [0.555, 5.292, 20.209], [10.198, 5.104, 12.559], [4.023, 3.541, 23.905], [7.51, 4.004, 18.518], [9.605, 1.809, 16.187], [5.905, 6.593, 19.808], [7.795, 9.276, 16.231], [5.552, 7.422, 13.945], [9.499, 4.743, 14.439], [7.676, 4.935, 13.517], [2.247, 0.104, 18.316], [9.104, 2.676, 18.007], [4.085, 10.452, 20.159], [5.528, 5.236, 12.283], [8.551, 9.154, 12.856], [2.322, 2.781, 18.178], [5.599, 3.544, 14.343], [2.241, 8.08, 18.347], [3.43, 10.118, 11.794], [3.948, 9.288, 18.295], [9.534, 0.174, 17.972], [2.602, 2.532, 15.226], [1.071, 9.546, 14.928], [7.537, 7.589, 19.246], [0.148, 8.698, 16.506], [9.467, 10.057, 14.43]]}, "structure_after_r2SCAN": {"cell_angstrom": [10.5, 10.5, 29.0], "elements": "O Si O Si O O Si Si O Si O Si O O O O Si O O O O Si Si O O O Si O O O O O Si O O O O Si O O O O Si O O Si Si Si O O O Si O O Si O O O O O O Si Si O O O O O Si Si Si Si O Hf O O Hf O O O Hf Hf O O O Hf O Hf O Hf O O Hf O O O O Hf O O O O O Hf Hf O O Hf Hf O O Hf Hf O Hf O O Hf O O O O O O O O Hf O Hf O Hf O O O O O O Hf O O O Hf Hf Hf Ca Ca Po O O O O O Po O O O Ca Po O Ca Po O O O", "tags": "00111000011111000101011110011001010101110110101111110011011000000000001111222222211212111121222212111111212122222222212111122221112212121111211111111111111111111111", "positions_angstrom": [[10.264, 2.8, 5.364], [2.263, 7.018, 6.909], [6.756, 3.18, 16.294], [7.24, 1.25, 11.816], [3.755, 6.348, 10.749], [3.798, 2.827, 8.154], [10.419, 5.594, 7.404], [8.931, 3.667, 5.873], [3.517, 6.931, 5.906], [6.531, 4.001, 13.052], [4.263, 1.127, 10.028], [3.796, 2.675, 9.789], [1.83, 3.734, 13.602], [5.137, 9.268, 10.614], [2.628, 7.058, 8.489], [5.298, 7.05, 7.73], [6.586, 6.3, 8.322], [8.836, 0.84, 11.835], [7.691, 7.498, 8.387], [1.117, 6.286, 10.716], [1.378, 5.684, 6.726], [10.054, 1.52, 11.04], [4.057, 9.284, 15.076], [4.817, 3.846, 10.245], [0.624, 0.321, 10.761], [4.754, 1.205, 6.212], [3.985, 2.627, 6.549], [6.792, 0.886, 10.301], [2.505, 1.28, 12.95], [5.816, 10.239, 8.183], [1.142, 0.468, 5.995], [5.296, 5.527, 15.639], [9.658, 3.0, 8.435], [5.194, 8.48, 15.879], [2.437, 2.69, 6.001], [4.204, 3.064, 16.299], [10.167, 6.987, 8.181], [10.226, 6.386, 11.619], [2.554, 2.931, 10.807], [6.685, 0.204, 12.921], [7.506, 3.908, 5.087], [10.152, 7.621, 12.672], [5.524, 10.527, 9.762], [3.308, 9.922, 7.305], [9.313, 2.278, 9.808], [5.055, 7.336, 6.142], [0.699, 9.496, 9.873], [9.072, 7.491, 9.241], [6.261, 5.888, 9.834], [7.004, 2.847, 12.032], [9.693, 8.875, 9.835], [1.908, 2.668, 12.353], [1.452, 8.335, 6.401], [1.031, 9.946, 8.401], [2.412, 7.034, 10.101], [0.323, 2.534, 11.954], [5.306, 8.948, 5.919], [1.984, 8.625, 10.48], [7.453, 0.494, 15.875], [5.923, 6.235, 5.277], [10.247, 4.506, 8.587], [1.723, 9.815, 6.98], [6.281, 4.722, 5.848], [6.855, 5.044, 7.338], [4.933, 3.802, 5.92], [8.547, 2.899, 7.256], [9.44, 5.187, 6.183], [0.447, 2.175, 7.85], [0.943, 2.064, 6.28], [4.836, 10.209, 6.877], [5.424, 3.97, 15.636], [5.06, 5.344, 10.755], [7.32, 4.587, 20.114], [0.329, 8.753, 18.276], [0.295, 5.722, 23.682], [0.289, 8.164, 23.744], [9.044, 1.776, 23.321], [2.04, 5.771, 21.723], [3.79, 5.721, 23.68], [2.041, 0.524, 21.739], [2.04, 7.017, 23.312], [3.769, 3.348, 18.452], [9.029, 4.595, 18.085], [9.041, 8.496, 21.93], [0.174, 3.02, 16.167], [5.543, 1.776, 23.321], [2.67, 8.874, 15.857], [5.651, 0.669, 19.672], [4.069, 7.102, 19.474], [2.013, 5.943, 19.551], [5.538, 5.775, 21.723], [7.377, 1.935, 19.805], [0.294, 4.359, 22.205], [2.041, 3.242, 21.924], [7.292, 8.164, 23.745], [0.292, 2.921, 23.74], [7.286, -0.566, 20.128], [9.041, 7.02, 23.314], [9.092, 2.433, 14.161], [3.694, 4.659, 20.075], [7.406, 8.0, 14.372], [2.038, 4.647, 18.063], [5.553, 4.611, 18.231], [8.962, 5.897, 19.618], [3.791, 9.61, 22.221], [0.263, -0.627, 20.077], [9.044, 5.772, 21.726], [0.329, 3.331, 18.172], [7.293, 9.612, 22.224], [5.543, 3.246, 21.926], [7.293, 0.479, 23.698], [2.042, 1.774, 23.322], [0.291, 9.611, 22.222], [9.045, 3.242, 21.922], [7.295, 4.358, 22.203], [0.295, 0.477, 23.698], [3.79, 8.162, 23.742], [8.972, 0.616, 19.553], [3.793, 0.476, 23.697], [5.667, -0.278, 17.826], [5.537, 2.129, 18.218], [4.222, 0.408, 15.305], [0.206, 1.901, 19.651], [5.543, 8.5, 21.934], [7.295, 2.921, 23.736], [5.542, 0.528, 21.739], [5.541, 7.018, 23.312], [8.984, 6.536, 10.534], [5.719, 1.191, 16.387], [3.947, 8.748, 13.573], [3.791, 4.358, 22.205], [2.041, 8.497, 21.931], [-0.032, 7.16, 19.421], [9.042, 0.523, 21.74], [0.688, 0.395, 15.696], [7.29, 5.724, 23.676], [3.773, 1.905, 19.907], [2.003, 0.873, 19.634], [0.324, 4.664, 20.022], [9.987, 4.927, 12.27], [3.791, 2.919, 23.738], [7.327, 3.357, 18.35], [9.352, 1.298, 15.816], [5.701, 5.966, 19.632], [7.342, 8.803, 16.717], [5.42, 6.96, 14.07], [9.757, 4.303, 14.226], [7.714, 4.793, 13.834], [1.979, -0.507, 18.163], [8.931, 1.997, 17.785], [3.86, 9.839, 19.984], [5.678, 5.225, 12.279], [8.186, 9.064, 12.944], [2.12, 2.166, 17.991], [5.476, 3.331, 14.092], [2.023, 7.46, 18.169], [3.495, 10.088, 11.867], [3.671, 8.686, 18.114], [9.158, -0.642, 17.956], [2.312, 2.134, 15.235], [0.809, 9.081, 14.8], [7.326, 6.961, 19.003], [-0.077, 8.145, 16.286], [9.375, 9.982, 14.266]]}, "run_times": ["melt and quench of 2 cells with the learned potential PET-MAD, 64 runs (164 atoms): 1,978 to 8,835 s each on 4 vCPUs (AMD EPYC, Intel Xeon).", "r²SCAN relaxation, 127 runs (164 atoms): 495 to 2,556 s each on 16 vCPUs (AMD EPYC, Intel Xeon).", "HSE06 single point, 4 runs (164 atoms): 1,406 to 2,789 s each on 16 vCPUs (Intel Xeon)."]}